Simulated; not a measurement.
{"molecule": "Hf(NMe2)2(OMe)", "what": "The cross section and rate for the ionisation of bis(dimethylamido)(methoxo)hafnium by electrons, with its polarisability, in the gas", "formula": "C5H15HfN2O", "ligands": {"NMe2": "dimethylamido", "OMe": "methoxo"}, "about": "Each species is calculated as one molecule in vacuum, in its lowest form found. Molecules are chosen to fill series, and some have never been made.", "series": ["The ions of Hf(OMe)X2, in the gas", "The ions of Hf(NMe2)2X, in the gas", "The ions of Hf(NMe2)ₙ(OMe), in the gas", "The ions of Hf(NMe2)₃₋ₙ(OMe)ₙ, in the gas"], "method": {"structure": "The lowest form found of the neutral, a doublet, from starts that the learned potential OrbMol-v2 proposed. It was relaxed in ωB97X-D3(BJ), in PySCF.", "cross_section": "The binary-encounter-Bethe (BEB) model of Kim and Rudd (Phys. Rev. A 50, 3954), a formula with no fitted constant, on the binding and kinetic energies of Hartree–Fock orbitals from PySCF 2.15.1. Those are in def2-TZVP. The level with the largest share (100%) of the orbital that ωB97X-D3(BJ)'s ion lacks is moved to ωB97M-V's vertical ionisation energy, as is any that lies above that, and the others keep Hartree–Fock's energies, which are often too deep. The rates depend strongly on those levels, so they're rougher than the peak. It's the total over all the ions that a collision gives, but leaves out excitation followed by autoionisation. Orbitals of like energies are listed together. Atoms beyond Ne have that basis uncontracted, and SBKJC core potentials, after Huo and Kim (Chem. Phys. Lett. 319, 576). Ionisation from those cores is left out.", "on_G₀W₀'s_levels": "The same sum, on ωB97X-D3(BJ)'s orbitals in that basis, with their binding energies from PySCF's G₀W₀ (density-fitted, by analytic continuation), and with no level moved. Each estimates a band of the photoelectron spectrum, without spin–orbit coupling, though beyond about 20 eV a real band often breaks up into satellites. Levels that DFT puts deeper than 40 eV only keep DFT's energies, and are marked so. A level's make-up is Löwdin's, in the free atoms' orbitals. Each spin has levels of its own, which only roughly stand for the ion's multiplets.", "dipole_and_polarisability": "ωB97M-V without its VV10 term, in PySCF, with all electrons in x2c-TZVPPall and diffuse functions. The polarisability is the electronic part alone, from the dipole in small static fields."}, "checks_against_measurements": ["On 1 measured peak cross section of a transition metal's compound, BEB on Hartree–Fock's levels is off by 0.30 Å² (2.0%), but that is too few to judge. BEB on G₀W₀'s levels is off by 9.7%.", "The rates, and the cross sections away from the peak, aren't checked.", "On 23 measured first photoelectron bands of transition metals' compounds (mostly closed shells), G₀W₀ is off by a mean of 0.25 eV (2.6%) and at most 0.7 eV, which passes the limit of 5% that was set beforehand. Their deeper levels aren't checked.", "On 16 measured polarisabilities (of hydrides, halides, three metallocenes and OsO4), ωB97M-V is off by a mean of 0.31 Å³ (3.6%), which passes the limit of 6% that was set beforehand, as do its trends. It had no case like this one, so this counts as unchecked."], "vertical_ionisation_energy_eV": {"ωB97M-V": 5.69, "PBE0-D3(BJ)": 5.72, "r²SCAN-D4": 5.79, "B2GP-PLYP-D3(BJ)": 5.62}, "Hartree–Fock_orbitals_[binding_eV,kinetic_eV,electrons]": [[6.6, 22.2, 1, "moved to the ionisation energy"], [8.9, 37.8, 1], [9.2, 38.8, 2], [9.5, 39.3, 1], [11.5, 50.3, 2], [11.9, 49.4, 2], [12.5, 41.8, 4], [13.6, 34.2, 2], [13.9, 33.7, 2], [14.5, 27.3, 4], [16.1, 34.8, 4], [16.5, 43.5, 2], [16.6, 26.7, 4], [16.6, 33.1, 5], [16.6, 34.6, 1], [17.4, 30.6, 2], [22.2, 39.8, 4], [24.4, 43.5, 2], [25.7, 36.7, 4], [31.7, 47.0, 4], [35.2, 70.6, 2], [42.8, 44.4, 1], [44.2, 42.8, 5], [80.4, 33.0, 2], [306.1, 436.0, 10], [422.3, 601.9, 4], [558.5, 794.4, 2]], "BEB_cross_section_Å²": {"8 eV": 0.737, "10 eV": 1.48, "12 eV": 2.51, "15 eV": 4.65, "20 eV": 9.5, "30 eV": 16.9, "50 eV": 23.1, "70 eV": 24.5, "100 eV": 24.0, "200 eV": 19.2, "500 eV": 11.3, "1000 eV": 6.87}, "its_peak": {"eV": 75, "Å²": 24.6}, "BEB_rate_coefficient_for_Maxwellian_electrons_m³_per_s": {"kT = 2 eV": {"value": 2e-15, "with_the_methods'_highest_and_lowest_ionisation_energies": [1.9e-15, 2.1e-15]}, "kT = 3 eV": {"value": 9e-15, "with_the_methods'_highest_and_lowest_ionisation_energies": [8.7e-15, 9.2e-15]}, "kT = 5 eV": {"value": 4.1e-14, "with_the_methods'_highest_and_lowest_ionisation_energies": [4e-14, 4.1e-14]}, "kT = 10 eV": {"value": 1.8e-13, "with_the_methods'_highest_and_lowest_ionisation_energies": [1.8e-13, 1.8e-13]}}, "on_G₀W₀'s_levels": {"G₀W₀_levels_[binding_eV,kinetic_eV,electrons,make-up]": [[5.7, 22.4, 1, "61% Hf 5d, 36% Hf 6s"], [8.2, 40.1, 2, "70% N 2p"], [8.5, 39.1, 2, "61% N 2p"], [10.2, 53.8, 2, "52% O 2p"], [10.6, 51.7, 2, "64% O 2p"], [11.3, 43.0, 4, "36% N 2p, 20% C 2p"], [12.8, 34.7, 2, "53% C 2p, 33% H 1s"], [13.1, 34.1, 2, "51% C 2p, 32% H 1s"], [13.7, 28.0, 4, "59% C 2p, 38% H 1s"], [14.9, 35.6, 2, "48% C 2p, 26% N 2p"], [15.1, 42.2, 4, "38% C 2p, 24% O 2p"], [15.2, 33.5, 4, "47% C 2p, 22% H 1s"], [15.3, 26.2, 4, "52% C 2p, 26% H 1s"], [15.4, 29.3, 2, "51% C 2p, 26% H 1s"], [16.0, 30.1, 2, "44% C 2p, 21% H 1s"], [19.8, 40.9, 4, "32% H 1s, 22% C 2p"], [21.8, 45.5, 2, "36% C 2s, 32% H 1s"], [22.7, 37.8, 4, "48% C 2s, 32% H 1s"], [26.9, 47.6, 4, "41% N 2s, 28% C 2s"], [29.9, 70.9, 2, "62% O 2s"], [39.1, 43.2, 3, "98% Hf 5p"], [40.1, 42.7, 3, "94% Hf 5p", "DFT's"], [72.0, 33.5, 2, "97% Hf 5s", "DFT's"], [280.2, 435.6, 10, "99% C 1s", "DFT's"], [391.3, 601.4, 4, "100% N 1s", "DFT's"], [522.3, 793.8, 2, "100% O 1s", "DFT's"]], "BEB_cross_section_Å²": {"8 eV": 0.704, "10 eV": 1.83, "12 eV": 3.32, "15 eV": 6.07, "20 eV": 12.1, "30 eV": 20.4, "50 eV": 26.9, "70 eV": 28.2, "100 eV": 27.3, "200 eV": 21.6, "500 eV": 12.6, "1000 eV": 7.65}, "its_peak": {"eV": 72, "Å²": 28.2}, "BEB_rate_coefficient_for_Maxwellian_electrons_m³_per_s": {"kT = 2 eV": 2.4e-15, "kT = 3 eV": 1.1e-14, "kT = 5 eV": 5.1e-14, "kT = 10 eV": 2.2e-13}, "agreement": "Its first level, at 5.74 eV, is 1% above ωB97M-V's vertical ionisation energy. Its peak is 15% above that on Hartree–Fock's levels, and its rate at kT = 3 eV is 24% above theirs."}, "in_ωB97M-V": {"dipole_moment_D": 0.4, "mean_polarisability_Å³": 21.5}, "atoms_in_ωB97X-D3(BJ)_Å": "Hf 0.000 0.000 0.000; C -0.583 2.857 0.530; N 0.417 1.998 -0.085; C 1.519 2.753 -0.640; H -1.026 3.564 -0.198; H -0.163 3.451 1.365; H -1.413 2.255 0.945; H 2.262 2.082 -1.099; H 2.042 3.348 0.134; H 1.180 3.458 -1.426; C 0.939 -2.831 -0.756; N 1.236 -1.411 -0.796; C 2.492 -1.124 -1.458; H -0.022 -3.010 -0.245; H 1.719 -3.399 -0.211; H 0.863 -3.263 -1.773; H 2.493 -1.470 -2.510; H 2.689 -0.039 -1.470; H 3.348 -1.607 -0.947; C -2.852 -0.761 1.484; O -1.626 -0.642 0.830; H -3.596 -1.250 0.830; H -3.252 0.228 1.775; H -2.748 -1.371 2.399", "run_times": ["ωB97X-D3(BJ) relaxations of a neutral species, with its vibrations, and its single points in four functionals and with spin–orbit coupling, and its ions at that structure, its Hartree–Fock orbitals and its dipole in small fields, in PySCF (24 atoms): 1,495 s on 16 vCPUs (AMD EPYC).", "ωB97X-D3(BJ) single points of a neutral and its cation, with the neutral's Hartree–Fock orbitals and G0W0 levels, in PySCF (24 atoms): 307 s on 16 vCPUs (AMD EPYC)."]}